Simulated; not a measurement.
{"formula": "SiSe2", "space_group": "P2_1/c", "property": "point defect", "of": {"defect": "O on Se's site", "site": ["Se", "4e", 0.1617, 0.0274, 0.2011]}, "method": {"name": "r²SCAN+rVV10 supercell at one k-point, searched from several starting structures in PBEsol, corrected for its size, and set against HSE06's band edges", "program": "VASP 6.6.1, with our DFT code for the band edges and the permittivity, and pydefect 0.10.1 for the correction"}, "notes": ["O₂ is taken as no richer than at 1000 K and 1 bar, and all else is at 0 K.", "An electron that might trap itself beside it wasn't sought. Only the nearest neighbours are listed, so longer bonds may be left out. HSE06 often makes so wide a gap too narrow, by a few tenths of an eV or, in the widest, by over 2 eV, so levels may lie further from one edge or both than is given, and one just inside the true gap may be missed. The edges' error also passes into the formation energies of charged states, and of those with a shallow or localised carrier.", "The remaining notes are on the crystal's structure and ground state.", "A crystal with this formula and space group has been made, but this one began from another, predicted structure, and needn't have the same arrangement of atoms.", "The gap in r²SCAN+rVV10 is typically 20 to 30% too narrow, by our tests."], "caution": "Some of these results are doubtful; see the notes after them.", "values": {"host_band_gap_eV": 3.09, "stable_charges": [0], "transition_levels": [], "formation_energy_with_fermi_level_at_valence_band_top_eV": {"0": 0.71}, "formation_energy_with_fermi_level_in_mid_gap_eV": 0.71, "growth_for_these_energies": {"favours_the_defect": "most", "chemical_potentials_from_elements_at_0_K_eV": {"O": -3.83, "Se": 0.0}, "in_equilibrium_with": ["solid SiO₂ from the Materials Project"]}}, "structure": {"cell": {"a": 6.877, "b": 16.45, "c": 11.982, "beta": 90.69}, "sites": [["Si", "4e", 0.1616, 0.1543, 0.2789], ["Si", "4e", 0.1658, 0.5034, 0.2927], ["Si", "4e", 0.3355, 0.1507, 0.7227], ["Si", "4e", 0.336, 0.693, 0.2247], ["Se", "4e", 0.0888, 0.6707, 0.0996], ["Se", "4e", 0.1617, 0.0274, 0.2011], ["Se", "4e", 0.161, 0.2467, 0.1384], ["Se", "4e", 0.2236, 0.1119, 0.8938], ["Se", "4e", 0.281, 0.0347, 0.6219], ["Se", "4e", 0.3324, 0.6092, 0.3757], ["Se", "4e", 0.3379, 0.676, 0.7879], ["Se", "4e", 0.4177, 0.171, 0.3986]], "relaxed_in": "r²SCAN+rVV10", "starting_structure": "a guess, made by putting other elements into another crystal's structure, and relaxing or resizing it with learned potentials"}, "ground_state": {"method": "r²SCAN+rVV10", "program": "our DFT code", "energy_above_hull_meV_per_atom": 0, "magnetic_order": "none"}, "notes_on_the_results": {"notes": ["Charges from +2 to −2 were calculated, in a supercell of 96 atoms whose images lie 13.7 Å apart. There, at one mean-value k-point, away from Γ, VASP relaxed 19 defect structures with PBEsol, and then, with r²SCAN+rVV10, the best at each charge that the defect held. A relaxation stops, often at its first step in the second functional, once it is predicted to gain under 4 meV more in the first or 8 meV in the second, and that gain is counted. One that runs out of steps may have up to 50 meV left. The size correction (after Kumagai and Oba) uses a static permittivity of 4.4 to 8.0 by axis. Of three sites it is on the one that is lowest at a charge of 0, by 0.05 and 0.31 eV in PBEsol. Its other charges were started only there, and on another site its levels may differ. Of the eight sites that Se has, only three were calculated.", "Aligned by the mean electrostatic potential, HSE06's valence-band top lies 0.32 eV below r²SCAN+rVV10's, and its conduction-band bottom 0.22 eV above r²SCAN+rVV10's, whose gap is 2.54 eV with the supercell's settings. Unless it is said below, a deep level stays put while those edges move, so its depth changes by that edge's shift.", "The defect is neutral at every Fermi level, with no level in the gap.", "At a charge of 0, it has 2 Si at 1.66 Å, where Se had 2 Si at 2.29 Å, and lies 0.9 Å off the site.", "With the Fermi level at the valence-band top, the formation energy is 3.79 eV at a charge of +2 and 4.33 eV at +1. By these runs those charges are never stable, and in a larger cell the defect may not keep them."], "on_the_method": {"known_error": "This sort of defect wasn't checked systematically, but donors' levels deeper than 0.1 eV were 0.4 eV from measured ones on average, and anion vacancies' 0.6 eV; formation energies were 0.5 eV off for Schottky and Frenkel pairs, nearly all in halides, and a like calculation of neutral oxygen vacancies was 0.8 eV off."}}, "run_times": {"this_property": ["Our DFT code, r²SCAN single point, 2 runs (48 atoms): 16 s (8 k-points) and 29 s (36 k-points) on 16 vCPUs (AMD EPYC).", "Our DFT code, r²SCAN single point with band energies, 3 runs (48 atoms): from 18 s (20 k-points, bands at 4 k-points) to 36 s (8 k-points, bands at 28 k-points) on 16 vCPUs (AMD EPYC), summing to 75 s.", "Our DFT code, HSE06 single point with band energies (48 atoms, 4 k-points, bands at 1 k-point): 6.7 min on 32 vCPUs (Intel Xeon).", "Our DFT code, r²SCAN DFPT Γ-point phonons, permittivity and Born charges with their ground state (48 atoms, 12 k-points, 24-point k-mesh for the density and further k-points of its own for the field's response): 7.5 min on 16 vCPUs (AMD EPYC).", "pydefect, finite-size charge corrections, 15 runs: 2 s each on 4 vCPUs (Intel Xeon), summing to 30 s.", "Its runs, timed or not, include those on the perfect crystal, and any on an element, but not those behind its hull of competing phases."]}}